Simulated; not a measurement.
{"formula": "LaScO3", "space_group": "Pnma", "property": "spin–orbit splittings at the band edges", "method": {"name": "r²SCAN with spin–orbit coupling", "program": "dft", "known_error": "In our tests on 11 semiconductors with no atom heavier than tellurium, r²SCAN's split-off energies were typically 5% under the measured ones (in Carrier and Wei, arXiv:cond-mat/0403409), while its gaps are usually too narrow, and its spin splittings have had only one test against measurement (Sakano et al., arXiv:1205.3005)."}, "notes": ["The bands, and so the gap, were made self-consistent with spin–orbit coupling, with no atom moved.", "The crystal has an inversion, which with time reversal keeps every level twofold, so no band's spins are split.", "The remaining notes are on the crystal's structure and ground state.", "The gap in r²SCAN is typically 20 to 30% too narrow, by our tests."], "values": {"r²SCAN_gap_without_the_coupling_eV": 4.5, "r²SCAN_gap_with_the_coupling_eV": 4.49, "valence_top_at": "Γ", "conduction_bottom_at": "Γ", "valence_spin_splitting_meV": 0, "valence_spin_splitting_coefficient_α_eV_Å": 0, "conduction_spin_splitting_meV": 0, "conduction_spin_splitting_coefficient_α_eV_Å": 0}, "measured": ["The measured band gap is about 6 eV, at an unstated temperature, by optical measurement, taken here to be of the form with space group Pnma (quoted by He and Franchini, arXiv:1209.0486, 2012).", "A measured gap includes the effects of vibrations and of spin–orbit coupling, which usually narrow it, and an optical one is lower again by the exciton's binding. Where the gap is indirect, a value that isn't said to be direct or indirect may be the lowest direct gap.", "Measured: band gap 6.0 eV (onset of optical conductivity)."], "structure": {"cell": {"a": 5.795, "b": 8.097, "c": 5.678}, "sites": [["La", "4c", 0.0439, 0.25, 0.4891], ["Sc", "4a", 0, 0, 0], ["O", "4c", 0.4678, 0.25, 0.5979], ["O", "8d", 0.2041, 0.5521, 0.7042]], "relaxed_in": "r²SCAN", "starting_structure": "a measured one from the Crystallography Open Database"}, "ground_state": {"method": "r²SCAN", "program": "dft", "energy_above_hull_meV_per_atom": 0, "magnetic_order": "none"}, "notes_on_the_results": {"notes": ["Without the coupling, neither edge is a threefold level that lies clear of the other bands, so no split-off energy is given."]}, "run_times": {"this_property": ["r²SCAN+SOC single point with band energies (20 atoms, 36 k-points, with a search for the band edges): 5.3 min on 16 vCPUs (Intel Xeon)."]}}